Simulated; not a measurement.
{"property": "migration barrier of a dopant or an impurity", "host": "Sc2O3", "host_structure": "bixbyite", "guest": "Pd", "defect": "interstitial Pd", "charge": 0, "unpaired_electrons": 0, "choice_of_charge": "A rough first look in r²SCAN tried the charges +2, +1 and 0. This one was taken as the lowest of those over part of the gap. It needn't be the stable one at a given Fermi level.", "definition": "The highest point of the lowest path that was found on which the guest can travel without end in at least one direction, counted from the defect's lowest form (a form is a relaxed local minimum), at a fixed charge and spin. As for diffusion in equilibrium, the path needn't pass through that form, though a guest that starts there has to get out of it first. The guest may take a host atom's site while that atom stays beside it (within 3.3 Å for the lowest form, unless the path has a lower one, and about 4.7 Å on the way, or 0.3 Å more in the larger cell). It leaves out the energy to form the defect, and any trapping at others.", "method": "Plane-wave PAW DFT in our DFT code, on the host's r²SCAN lattice, with the supercell fixed and all atoms free. Forms were relaxed from many starts and joined by climbing-image elastic bands, in r²SCAN at 420 eV, in 80 sites with one mean-value k-point. The search then went on from its low forms and hops in 320 sites with the Γ point. In all it took 105 relaxations and 45 bands in r²SCAN. r²SCAN's barrier is from single points on the deciding structures, at 520 eV with one mean-value k-point. HSE06's adds to each of those the change from r²SCAN to HSE06 in the 80-site cell, where both relaxed the forms and the bands. HSE06 had no search of its own. The barrier has no spin polarisation. Single points at 420 eV, with the searches' k-points, then tested the lowest form and the highest saddle against r²SCAN's triplet and, if that lay under 2.5 eV above, against a start with opposite spins. Warnings about magnetism can come from those. There is no zero-point, thermal, spin–orbit or added dispersion term.", "known_errors": "Against measured barriers of interstitials, r²SCAN missed 13 in covalent semiconductors, mostly silicon, by 0.11 eV on average (at worst 0.75 too low); 5 of H, Li and He in TiO₂, SnO₂ and In₂O₃ by 0.42 eV on average (at worst 1.15 too low); and 10 loosely measured ones, most in nitrides, by 0.43 eV on average (at worst 1.15 too low). HSE06 did about as well. None was of a halogen or in HfO₂, ZrO₂ or Al₂O₃, and a measured barrier can include trapping or be along a harder direction. The search can miss a lower form or path. A second one, with other random starts and twice the effort, moved 3 of 97 barriers by over 0.1 eV. VASP, on the same structures, came within 0.02 eV of 18 r²SCAN barriers of closed-shell defects in hosts with a gap, on average, and 0.11 at worst.", "migration_barrier_eV": {"r2SCAN": 0.8, "HSE06": 0.77}, "r2SCAN_barrier_is_for_travel": "in all three dimensions", "directions": {"about": "These are r²SCAN's as relaxed, and those by extent count from form A. Directions and planes are in the conventional cell, and stand for their equivalents, which together may span more dimensions than one path does. All but the lowest had a lighter search, and so are upper bounds.", "r2SCAN_barriers_by_extent_of_travel_eV": {"in all three dimensions": 0.8}}, "path": {"about": "Structures and energies here are r²SCAN's as relaxed, before the final single points, and energies count from form A. A letter stands for all of a form's copies by symmetry, and a hop may be taken either way. Up to five of the lowest forms are listed, with those on the path. Other atoms than those named may lie well off their sites.", "forms": {"A": {"r2SCAN_energy_eV": 0.0, "is": "Pd between the sites. Nearest to the guest are 3 O at 2.17 Å and 3 Sc at 2.43 Å."}, "B": {"r2SCAN_energy_eV": 0.05, "is": "Pd between the sites. Nearest to the guest are 3 O at 2.05 to 2.28 Å, 1 Sc at 2.33 Å and 1 Sc at 2.54 Å."}, "C": {"r2SCAN_energy_eV": 0.61, "is": "Pd between the sites. Nearest to the guest are 2 O at 1.92 Å and 1 Sc at 2.36 Å."}}, "hops": [{"hop": 1, "between": ["B", "A"], "largest_moves": "Pd by 1.9 Å", "r2SCAN_energies_along_it_eV": [0.05, 0.17, 0.25, 0.19, 0.06, 0.0]}, {"hop": 2, "between": ["B", "C"], "largest_moves": "Pd by 1.1 Å", "r2SCAN_energies_along_it_eV": [0.05, 0.36, 0.8, 0.69, 0.61], "is_the_highest": true}], "a_sequence_of_hops_that_repeats": [1, 2, 2, 1], "at_the_highest_saddle": "Nearest to the guest are 2 O at 1.97 to 1.99 Å, 1 O at 2.22 Å and 1 Sc at 2.44 Å."}, "r2SCAN_as_relaxed_by_sites_in_the_supercell_eV": {"80": 0.83, "320": 0.8, "80, for the larger cell's form and saddle": 0.83}, "structures": {"about": "The cells are the host's r²SCAN ones. The atoms are those within 4.5 Å of the guest, in Å from it, as r²SCAN relaxed them. The saddle needn't lie beside the lowest form.", "space_group": "Ia-3 (206)", "conventional_cell_ang": [[9.835, 0.0, 0.0], [0.0, 9.835, 0.0], [0.0, 0.0, 9.835]], "supercell_ang": [[-9.835, 9.835, 9.835], [9.835, -9.835, 9.835], [9.835, 9.835, -9.835]], "lowest_form": ["Pd 0.00 0.00 0.00", "O -0.58 1.76 1.11", "O -1.11 -0.58 -1.76", "O 1.76 -1.11 0.59", "Sc -2.11 1.01 -0.65", "Sc 1.01 0.65 2.11", "Sc 0.65 -2.11 -1.01", "O -0.59 2.14 -1.71", "O 1.71 -0.59 -2.14", "O 2.14 1.71 0.59", "O -2.88 -0.57 0.49", "O -0.57 -0.49 2.88", "O -0.49 -2.88 0.57", "Sc 0.55 3.02 -0.17", "Sc 0.17 0.55 -3.02", "Sc 3.02 0.17 -0.55", "Sc -1.85 -1.85 1.85", "O -3.34 2.12 0.60", "O -0.60 -3.34 -2.12", "O 2.12 -0.60 3.34", "Sc -1.91 3.06 1.91", "Sc -1.91 -1.91 -3.06", "Sc 3.06 -1.92 1.91", "O -3.27 1.70 -2.16", "O 1.70 2.16 3.27", "O 2.16 -3.27 -1.70", "O -0.96 4.34 0.51", "O -0.51 -0.96 -4.34", "O 4.34 -0.51 0.96", "Sc -4.02 0.57 1.90", "Sc -1.90 -4.02 -0.57", "Sc 0.57 -1.91 4.02"], "highest_saddle": ["Pd 0.00 0.00 0.00", "O 1.04 1.54 0.66", "O -1.64 -0.85 0.72", "O 0.86 -1.20 -1.65", "Sc -0.33 0.29 2.40", "Sc 2.39 0.43 -0.68", "Sc -0.74 -2.34 -0.65", "O -1.48 1.71 -1.59", "Sc -0.30 0.27 -2.75", "O 1.25 1.59 -2.06", "Sc 0.07 2.82 -0.64", "Sc -2.81 0.26 -0.63", "O -1.85 -1.04 -2.02", "O 1.23 -1.00 2.96", "O 3.13 -0.95 0.76", "O 0.83 -3.27 0.32", "Sc 2.13 -2.48 1.82", "O -1.85 1.59 2.95", "Sc 2.25 2.48 1.89", "O -1.49 -1.11 3.42", "O 0.88 1.69 3.40", "Sc -2.86 -1.88 1.88", "O -1.87 -3.44 0.79", "O 3.59 1.73 0.36", "O -3.70 1.57 0.78", "O -1.45 3.83 0.33", "O 3.61 -0.66 -1.94", "Sc 2.17 -1.83 -3.09", "O 1.26 4.03 0.81", "O -4.15 -1.11 0.33", "O 0.77 -0.65 -4.28", "O -1.43 -3.77 -1.93"]}, "warnings_in_any_run_including_those_set_aside": {"cutoff_below_recommended": "The cutoff of 420 eV is below the recommended 500 eV.", "changed_orbitals": "An atom's p, d or f electrons moved to other orbitals or atoms between two SCF runs.", "neb_end_point": "The first end point is at least 0.624 eV higher than another geometry on the same side of the energy maximum, so the barrier from this end point is underestimated."}, "run_times": ["a first look at one charge, with several r²SCAN relaxations side by side, in our DFT code (81 atoms): 314 s on 16 vCPUs (AMD EPYC).", "a stretch of the search, which is many r²SCAN relaxations and elastic bands, in our DFT code, 2 runs (81 to 321 atoms): 1,885 to 4,004 s each on 16 vCPUs (AMD EPYC).", "r²SCAN single point, in our DFT code, 2 runs (81 atoms): 26 to 45 s each on 16 vCPUs (AMD EPYC).", "r²SCAN single point, at the higher cutoff and on the finer mesh, in our DFT code, 3 runs (321 atoms): 144 to 211 s each on 16 vCPUs (AMD EPYC).", "relaxations in r²SCAN and then in HSE06, in our DFT code, 2 runs (81 atoms): 79 to 93 s each on 16 vCPUs (AMD EPYC).", "elastic bands in r²SCAN and then in HSE06, with their ends' relaxations, in our DFT code (81 atoms): 347 s on 16 vCPUs (AMD EPYC).", "HSE06 single point, in our DFT code (81 atoms): 64 s on 16 vCPUs (AMD EPYC).", "r²SCAN single points that test a closed shell against spin-polarised states, in our DFT code, 3 runs (81 to 321 atoms): 75 to 558 s each on 16 vCPUs (AMD EPYC)."]}